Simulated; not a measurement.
{"material": "amorphous SiO₂/largely crystalline HfO₂ with an oxide layer of 75% Sn and 25% Mg", "family": "dipole layers between amorphous silica and largely crystalline hafnia", "design": {"dopant": "Sn", "codopant": "Mg", "share": 25}, "added_cations_1e14_per_cm2": {"Mg": 1.81, "Sn": 5.44}, "method": "Learned potentials made this structure. NEP89 quenched the two films, and PET-MAD relaxed them, and then, with every mass set to 25 u, melted the middle of the stack at 5000 K, held it at 3200 K for 4.5 ps, cooled it to 1400 K in 9 ps and then to 100 K, and relaxed it. r²SCAN at 500 eV (PAW, Γ point, dipole correction) then relaxed it for up to 12 steps, towards 0.12 eV/Å. Atoms tagged 0 stayed where the potentials put them, and those tagged 2 moved as one body. The undoped stacks' and crystalline oxides' values were calculated beforehand in the DFT code, with the same PAW files. A threshold shift is the vacuum step of a blank, which is the same stack with a layer of HfO₂, less this stack's.", "check_against_measurements": "This method missed its check: for six elements, differences between mean shifts were 0.32 V off, where 0.25 was allowed and predicting no change gives 0.44. That supports a large change's direction, and not its size. The other quantities are unchecked. No measured shift was compared for Sn.", "limits": "There is no silicon channel, gate metal or fixed charge, and the layer was put at the interface by hand. The potentials have no explicit long-range electrostatics. PET-MAD's energies favour large dipoles more than r²SCAN's do, so it probably exaggerates differences between layers. The slab's free faces can set its gap. The melt's height is fixed by an assumed volume for each oxide, which the added thickness mostly repeats.", "note": "This is one small glass. Its step scatters from glass to glass by 0.6 to 1.2 V, depending on the layer, so only the mean of many is a prediction. A state's shares are as the DFT code divides it among the atoms, and another division would give other shares.", "zero_of_the_shifts": "The blank only adds HfO₂ to HfO₂, which should shift nothing, yet its vacuum step lies 0.26 ± 0.05 V from that of the stack with no layer, for an unknown cause. So the zero of these shifts is unsure by about that much, and those from the blank were mostly more negative than the measured ones. This layer's mean shift is negative from the blank and positive from the stack with no layer, so the calculation doesn't show which way it moves a threshold.", "threshold_shift_of_all_cells_V": {"mean": -0.098, "standard_error": 0.077, "cells": 116, "mean_from_the_stack_with_no_layer": 0.179}, "r2SCAN": {"vacuum_step_hafnia_less_silica_eV": -1.426, "slab_gap_eV": 3.241, "highest_filled_state_shares": {"Si": 0.01, "O": 0.95, "Hf": 0.04, "Sn": 0.0, "Mg": 0.0}, "lowest_empty_state_shares": {"Si": 0.03, "O": 0.6, "Hf": 0.06, "Sn": 0.3, "Mg": 0.01}, "threshold_shift_V": -0.44, "largest_force_left_eV_per_angstrom": 0.309, "dopants": {"Mg": {"effective_coordination_number": 5.63, "oxygen_bond_angstrom": 2.154, "share_of_its_oxygens_on_Si": 0.09, "share_of_its_oxygens_on_Hf": 0.91}, "Sn": {"effective_coordination_number": 4.55, "oxygen_bond_angstrom": 1.999, "share_of_its_oxygens_on_Si": 0.31, "share_of_its_oxygens_on_Hf": 0.62}}, "Si_O_Si_bridges": 44, "oxygens_on_one_Si": 8, "O_O_bonds": 0}, "structure_from_the_learned_potentials": {"cell_angstrom": [10.5, 10.5, 29.0], "elements": "Si O O O O Si O Si O O O O O O O O Si O O O O Si Si O Si Si Si Si O O O O O O O O O Si O O O Si Si O O O Si O Si Si Si Si O O Si O O O O O O O Si Si O O Si Si O Si O O O O O O O Hf O O O O O O Hf Hf Hf Hf Hf Hf Hf O O Hf Hf Hf Hf Hf Hf Hf Hf Hf Hf O O O O O Hf O O O Hf O O Hf O O O O O O O O O O O O O Hf O O Hf O O O O O Hf O O O O O O O O O O Sn Sn Mg O O Sn O O Sn O O O O Mg Sn Sn O", "tags": "0000011001100101111111111000100010000001101111100111010010010100111111102211121211121211122221211111122122122111212211122212221222112222111221121111111111111111111111", "positions_angstrom": [[9.438, 1.567, 7.354], [3.667, 6.087, 7.513], [10.252, 8.343, 5.733], [7.912, 2.169, 7.507], [0.241, 3.894, 8.635], [1.023, 7.97, 11.862], [0.347, 1.145, 17.883], [0.986, 3.529, 7.262], [6.335, 0.138, 7.268], [5.568, 3.94, 10.427], [5.467, 8.256, 11.731], [3.45, 8.221, 9.036], [4.907, 9.695, 5.376], [1.507, 2.222, 10.514], [9.073, 8.654, 8.233], [9.327, 5.31, 13.791], [9.733, 4.157, 12.766], [6.5, 1.836, 11.872], [9.949, 4.529, 11.154], [3.947, 6.854, 13.34], [2.599, 8.468, 11.758], [6.986, 7.554, 11.682], [7.65, 1.701, 13.01], [1.1, 6.486, 12.527], [9.551, 4.708, 9.556], [6.342, 1.71, 7.623], [2.511, 9.424, 8.446], [1.383, 8.343, 5.937], [0.113, 8.955, 12.835], [2.467, 2.821, 7.384], [5.47, 8.047, 7.317], [5.261, 2.635, 6.807], [7.895, 4.422, 9.454], [9.355, 0.16, 6.573], [1.267, 4.969, 6.587], [10.402, 2.577, 6.498], [9.43, 6.233, 8.973], [3.481, 10.419, 5.788], [10.253, 1.352, 8.748], [1.797, 10.315, 9.553], [4.098, 9.556, 13.627], [2.72, 5.62, 6.267], [1.352, 2.024, 13.859], [5.591, 6.276, 9.182], [6.081, 1.704, 9.212], [7.808, 7.716, 13.037], [2.795, 2.585, 11.42], [7.583, 8.795, 5.988], [6.082, 9.27, 6.453], [5.624, 2.339, 10.602], [4.042, 8.301, 12.59], [9.304, 7.748, 9.565], [2.229, 6.995, 5.503], [10.259, 0.364, 11.107], [9.071, 9.065, 6.644], [2.196, 9.582, 5.218], [0.219, 0.884, 13.683], [1.453, 8.596, 7.543], [3.56, 4.339, 5.6], [7.976, 8.084, 10.467], [3.37, 10.364, 7.428], [0.192, 7.972, 10.443], [4.518, 7.212, 8.326], [3.714, 2.834, 6.287], [7.123, 1.819, 14.548], [6.853, 5.956, 11.393], [9.945, 10.423, 12.616], [6.509, 5.176, 10.02], [2.604, 1.842, 12.871], [0.711, 0.942, 9.956], [4.095, 1.879, 10.814], [3.457, 1.497, 5.357], [0.254, 9.86, 21.756], [3.758, 2.086, 21.964], [9.205, 6.682, 16.316], [6.942, 8.303, 15.48], [3.827, 8.625, 18.184], [7.257, 0.614, 23.344], [5.413, 3.384, 19.928], [7.253, 9.86, 21.757], [4.152, 6.109, 17.755], [1.984, 1.44, 15.318], [1.994, 3.59, 20.218], [5.505, 7.021, 23.775], [9.092, 2.491, 18.263], [3.756, 0.613, 23.343], [7.184, 10.091, 16.128], [7.302, 10.253, 19.636], [2.061, 7.349, 18.027], [2.005, 8.452, 22.24], [9.006, 3.205, 22.26], [9.004, 4.579, 23.729], [2.007, 1.764, 23.78], [8.952, 7.473, 18.294], [5.506, 8.451, 22.24], [0.291, 10.138, 19.649], [5.274, 2.142, 18.204], [7.201, 3.459, 15.836], [7.227, 4.926, 19.651], [3.744, 4.779, 19.696], [3.63, 10.156, 19.618], [7.255, 5.871, 23.354], [3.755, 5.871, 23.354], [5.638, 8.746, 20.118], [9.005, 7.02, 23.775], [5.504, 9.825, 23.707], [9.023, 0.831, 19.641], [2.003, 4.579, 23.729], [5.507, 3.203, 22.261], [8.94, 6.021, 19.818], [0.221, 6.47, 18.287], [7.346, 9.09, 17.971], [0.255, 5.87, 23.353], [7.131, 6.497, 18.184], [3.754, 4.611, 21.775], [0.256, 0.614, 23.343], [3.58, 1.05, 18.103], [6.827, 5.166, 15.065], [2.1, 9.292, 16.015], [0.254, 4.612, 21.773], [5.505, 4.579, 23.728], [7.256, 4.613, 21.774], [1.922, 0.746, 19.982], [0.256, 2.089, 21.964], [9.008, 9.824, 23.708], [2.004, 7.02, 23.773], [3.364, 3.596, 18.06], [3.756, 7.334, 21.958], [0.254, 7.334, 21.956], [9.006, 8.45, 22.24], [1.921, 5.862, 16.518], [0.252, 8.945, 17.896], [2.007, 3.203, 22.26], [9.006, 1.763, 23.782], [7.255, 7.334, 21.957], [7.258, 2.089, 21.965], [8.998, 3.505, 20.078], [7.326, 3.73, 18.04], [0.323, 4.986, 19.73], [5.508, 1.763, 23.782], [2.007, 9.826, 23.708], [0.295, 3.761, 18.177], [9.014, 8.752, 20.031], [3.751, 9.859, 21.755], [2.913, 4.182, 11.575], [9.136, 10.298, 15.774], [8.706, 2.9, 12.744], [5.516, 0.703, 19.706], [3.18, 4.224, 14.532], [5.464, 7.468, 18.592], [2.648, 5.407, 13.067], [1.934, 2.273, 18.643], [8.369, 0.227, 12.853], [5.426, 5.96, 20.013], [8.004, 6.715, 14.715], [5.23, 3.311, 16.436], [2.207, 6.088, 19.611], [3.543, 10.441, 15.28], [9.149, 3.305, 16.309], [5.235, 0.289, 16.105], [0.664, 3.488, 13.472], [7.213, 1.248, 17.695], [10.451, 5.071, 16.532], [0.462, 10.37, 16.354], [3.634, 4.687, 16.38], [1.933, 8.717, 19.982]]}, "structure_after_r2SCAN": {"cell_angstrom": [10.5, 10.5, 29.0], "elements": "Si O O O O Si O Si O O O O O O O O Si O O O O Si Si O Si Si Si Si O O O O O O O O O Si O O O Si Si O O O Si O Si Si Si Si O O Si O O O O O O O Si Si O O Si Si O Si O O O O O O O Hf O O O O O O Hf Hf Hf Hf Hf Hf Hf O O Hf Hf Hf Hf Hf Hf Hf Hf Hf Hf O O O O O Hf O O O Hf O O Hf O O O O O O O O O O O O O Hf O O Hf O O O O O Hf O O O O O O O O O O Sn Sn Mg O O Sn O O Sn O O O O Mg Sn Sn O", "tags": "0000011001100101111111111000100010000001101111100111010010010100111111102211121211121211122221211111122122122111212211122212221222112222111221121111111111111111111111", "positions_angstrom": [[9.438, 1.567, 7.354], [3.667, 6.087, 7.513], [10.252, 8.343, 5.733], [7.912, 2.169, 7.507], [0.241, 3.894, 8.635], [1.022, 8.045, 11.8], [0.004, 0.932, 17.326], [0.986, 3.529, 7.262], [6.335, 0.138, 7.268], [5.58, 3.967, 10.483], [5.443, 8.411, 11.692], [3.45, 8.221, 9.036], [4.907, 9.695, 5.376], [1.624, 2.339, 10.146], [9.073, 8.654, 8.233], [9.263, 5.304, 13.729], [9.634, 4.119, 12.724], [6.483, 1.747, 11.741], [9.903, 4.462, 11.127], [3.969, 6.949, 13.241], [2.583, 8.559, 11.72], [6.93, 7.668, 11.599], [7.604, 1.596, 12.866], [1.077, 6.545, 12.415], [9.536, 4.699, 9.531], [6.342, 1.71, 7.623], [2.511, 9.424, 8.446], [1.383, 8.343, 5.937], [0.125, 9.008, 12.789], [2.467, 2.821, 7.384], [5.47, 8.047, 7.317], [5.261, 2.635, 6.807], [7.869, 4.459, 9.462], [9.355, 0.16, 6.573], [1.267, 4.969, 6.587], [10.402, 2.577, 6.498], [9.43, 6.233, 8.973], [3.481, 10.419, 5.788], [10.253, 1.352, 8.748], [1.785, 10.29, 9.556], [4.022, 9.655, 13.664], [2.72, 5.62, 6.267], [1.302, 2.076, 13.794], [5.575, 6.284, 9.189], [6.033, 1.733, 9.182], [7.813, 7.857, 12.922], [2.738, 2.673, 11.245], [7.583, 8.795, 5.988], [6.082, 9.27, 6.453], [5.59, 2.362, 10.565], [4.019, 8.451, 12.583], [9.289, 7.754, 9.543], [2.229, 6.995, 5.503], [10.494, 0.634, 11.238], [9.071, 9.065, 6.644], [2.196, 9.582, 5.218], [0.171, 0.833, 13.878], [1.453, 8.596, 7.543], [3.56, 4.339, 5.6], [7.926, 8.114, 10.376], [3.37, 10.364, 7.428], [0.157, 8.058, 10.405], [4.518, 7.212, 8.326], [3.714, 2.834, 6.287], [6.978, 1.549, 14.358], [6.793, 6.046, 11.398], [9.999, 10.479, 12.603], [6.496, 5.209, 10.042], [2.306, 1.845, 12.578], [0.788, 1.007, 9.9], [4.082, 1.922, 10.826], [3.457, 1.497, 5.357], [-0.022, 9.687, 21.263], [3.483, 1.913, 21.471], [8.945, 6.653, 15.966], [6.367, 8.112, 15.198], [3.561, 8.446, 17.632], [6.981, 0.441, 22.851], [5.196, 3.205, 19.438], [6.977, 9.687, 21.264], [3.877, 5.921, 17.285], [2.13, 1.748, 15.16], [1.735, 3.391, 19.723], [5.229, 6.848, 23.282], [8.841, 2.329, 17.804], [3.481, 0.439, 22.85], [6.871, 9.903, 15.733], [7.038, 10.134, 19.176], [1.822, 7.1, 17.555], [1.729, 8.278, 21.747], [8.73, 3.031, 21.767], [8.728, 4.405, 23.236], [1.731, 1.591, 23.287], [8.707, 7.297, 17.927], [5.23, 8.278, 21.747], [0.004, 9.977, 19.176], [4.993, 1.873, 17.65], [6.988, 3.375, 15.41], [6.956, 4.75, 19.174], [3.52, 4.561, 19.229], [3.324, 9.916, 19.131], [6.979, 5.697, 22.861], [3.479, 5.698, 22.861], [5.315, 8.572, 19.617], [8.729, 6.846, 23.282], [5.228, 9.652, 23.214], [8.8, 0.671, 19.227], [1.727, 4.405, 23.236], [5.231, 3.03, 21.768], [8.684, 5.829, 19.378], [-0.014, 6.295, 17.853], [7.101, 8.926, 17.56], [-0.021, 5.697, 22.86], [6.875, 6.324, 17.725], [3.478, 4.438, 21.282], [-0.02, 0.441, 22.85], [3.201, 0.75, 17.462], [6.589, 5.059, 14.578], [1.803, 9.252, 15.55], [-0.022, 4.439, 21.28], [5.229, 4.406, 23.235], [6.98, 4.439, 21.281], [1.653, 0.572, 19.431], [-0.02, 1.916, 21.471], [8.732, 9.65, 23.215], [1.728, 6.847, 23.28], [3.164, 3.328, 17.611], [3.48, 7.161, 21.465], [-0.021, 7.16, 21.463], [8.73, 8.276, 21.747], [1.668, 5.634, 16.023], [-0.055, 8.752, 17.461], [1.732, 3.03, 21.767], [8.731, 1.59, 23.289], [6.979, 7.16, 21.464], [6.982, 1.915, 21.472], [8.728, 3.329, 19.595], [7.119, 3.598, 17.532], [0.082, 4.783, 19.232], [5.232, 1.59, 23.289], [1.731, 9.652, 23.215], [0.066, 3.556, 17.693], [8.736, 8.609, 19.59], [3.475, 9.686, 21.262], [2.832, 4.277, 11.334], [8.776, 9.866, 15.276], [8.54, 2.914, 12.757], [5.157, 0.508, 19.176], [3.204, 4.167, 14.066], [5.208, 7.3, 18.073], [2.703, 5.54, 12.804], [1.61, 2.101, 18.07], [8.407, 0.205, 12.622], [5.157, 5.799, 19.519], [7.675, 6.687, 14.479], [5.029, 3.172, 15.989], [1.982, 5.874, 19.126], [3.298, 10.533, 15.348], [8.916, 3.15, 15.841], [5.11, 0.383, 15.946], [0.5, 3.467, 13.479], [7.034, 1.071, 17.382], [10.149, 4.951, 15.82], [0.059, 10.068, 15.881], [3.396, 4.462, 15.966], [1.687, 8.522, 19.494]]}, "run_times": ["melt and quench of 2 cells with the learned potential PET-MAD, 64 runs (166 atoms): 2,126 to 6,181 s each on 4 vCPUs (AMD EPYC, Intel Xeon).", "r²SCAN relaxation, 127 runs (166 atoms): 137 to 1,280 s each on 16 vCPUs (AMD EPYC, Intel Xeon).", "HSE06 single point, 4 runs (166 atoms): 487 to 764 s each on 16 vCPUs (AMD EPYC, Intel Xeon)."]}